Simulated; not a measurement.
{"step": "Rh(EtCp)(cod)* → Rh(cyclo[CH2CH2CHCHCH2CHCHCH])(EtCp)* + H*", "covered_by": "H*, 16 in the cell, or 10.2 a nm²", "abbreviations": {"EtCp": "ethylcyclopentadienyl, C7H9", "cod": "1,5-cyclooctadiene, C8H12"}, "face": "Rh(111)", "about": "Part of a network of reactions for the thermal atomic layer deposition of Rh on itself. The slab was cut from the crystal at rev-vdW-DF2's lattice (a = 3.811 Å), and is 6.6 Å thick, with its lowest 50% of atoms held. In rev-vdW-DF2's tests of this slab with Cl, CO and an adatom, a finer k-mesh than the energies' moved an energy of adsorption by up to 0.01 eV (0.6%), a wider cell (where the site was the same) by 0.04 eV (2.1%), and more held layers by 0.06 eV (3.0%), where the percentages are of those energies' mean size. The clean slab has no moment in rev-vdW-DF2, but r²SCAN+rVV10 has a magnetic state that is 3 meV an atom lower, which isn't used.", "method": "Plane-wave PAW DFT in our DFT code. rev-vdW-DF2 made the structures and vibrations, from starts that learned potentials proposed, and r²SCAN+rVV10, optB88-vdW and RPBE are single points on those structures. optB88-vdW is close kin to rev-vdW-DF2, so their agreement shows little. RPBE has no dispersion, so it binds large fragments too weakly, to the slab and to each other. A star marks what is adsorbed. Energies are electronic, with no zero-point energy unless they say so. PET-MAD ran with D3 dispersion. The slab is Rh100, with its lowest 50 atoms held, in a cell of 1.57 nm² by 27.5 Å, with a dipole correction. Its k-mesh is 2×2 shifted for structures and 3×3 for energies, which are extrapolated from a Gaussian smearing of 0.2 eV. Each energy had a search for lower electronic states. rev-vdW-DF2's also tested for a magnet, and the other methods have spin only where it found one. In a bond or a structure the slab's atoms are marked (s) and the layer's (l), and z is from the slab's highest atom under the layer alone. Atoms count as bonded within 1.22 times the sum of their covalent radii plus 0.1 Å, and hollows of different stacking aren't told apart. Wavenumbers are with the slab held still, so by the reduced mass the stretch of a bond to one of its atoms is too low, by up to about half where that atom is much the lighter. The layer is held still too, so the stretch of a heavy atom's bond to one of its light atoms can be several times too low. The layer's copies are spectators, and whatever the equation names is added to them. Every structure has that same count, which stay whole on the slab but are arranged anew, and its energy is taken against the layer alone, as its own search arranged it, which needn't be the lowest way. What is added can squeeze the spectators into the rest of a small cell, which can cost more than on a wide face at this coverage. Only a metal atom that is added, bare or in a complex, may bond to spectators, and not if one of its ligands is their like. Any other bond to one counts as another species, and so as another step. Whether such a layer would form, or last at a process's temperature, isn't tested here. Each reactant and product is at its lowest found, in a cell of its own with the whole layer. But Rh(EtCp)(cod)* was sought by landing the free molecule, so a lower form may lie behind a barrier. A path may pass through such a form, and the values still count from the given one.", "the_layer_alone_in_rev-vdW-DF2": {"copies_by_their_bonds": {"H to 3 Rh": 16}}, "search": "The learned potential PET-MAD began 18 scans and 40 guesses with the bonds half made, tried tops in 64 further arrangements of the spectators, and refined the lowest. DFT tried 3 of its lowest paths, and a lower one may exist. Moves between sites, of the spectators too, are taken to be faster than the step.", "known_errors": ["Against 15 barriers of small molecules on Ru, Rh, Ir and NiAl, derived from measurements (three are those of functionals that match molecular beams, one of them RPBE), the mean absolute error was 0.41 eV (46% of the mean size) in rev-vdW-DF2, 0.50 (55%) in r²SCAN+rVV10, 0.35 (39%) in optB88-vdW and 0.16 (18%) in RPBE. On average rev-vdW-DF2 put the 7 from the gas 0.56 eV (77%) too low, the 5 splittings on the surface 0.29 eV (31%) too low and the 3 recombinations 0.28 eV (22%) too high. In rev-vdW-DF2, 29 differences between them of over 0.2 eV (0.87 on average) were 58% off, and 86% had the right sign. So rev-vdW-DF2 missed our pass mark (0.2 eV and 25%, with differences under 50% off and 85% right in sign). RPBE met it. Trends between faces are barely tested. No measured case had a halogen, a precursor or a large ligand, or was on Mo or a silicide.", "In all 26 whole reactions that were checked against tabulated enthalpies (of metal halides, carbonyls and RuO₄), all four methods put the way from the gaseous precursor to the film too far uphill, by a mean 1.6 to 1.9 eV a molecule (47% to 57% of the mean size). Their spread doesn't show this error, and how it's shared among the steps is unknown.", "That check is of clean faces. Among spectators only two values were checked, water's binding among O on Ru and CO's barrier to burning among O on Rh (with 0.44 of a layer, against the measured 0.5), and the mean absolute error was 0.18 eV (20% of the mean size) in rev-vdW-DF2, 0.33 (37%) in r²SCAN+rVV10, 0.18 (21%) in optB88-vdW and 0.27 (30%) in RPBE. These are too few for a pass.", "A lower arrangement may exist. A fragment that is no step's reactant has seldom had such a start.", "Of 161 random states and tops on covered faces, a search twice as long from another seed found one lower by over 0.1 eV for 29 (18%), by 1.12 eV at most, and only a higher one for 25. It found one for 1 of the 2 that had none.", "In 14 random cases with no spin in the narrower cells, VASP's r²SCAN+rVV10 gave the saddles' heights over their two ends within 0.008 eV of this program's on average (1.0% of their mean size), and 0.04 eV at worst."], "outcome": "The top is a saddle that was converged on DFT's forces, with a negative curvature along its mode. DFT relaxations from its two sides gave the structures before and after it. Those could stop at 0.05 eV/Å, so either may be a shelf and no true minimum.", "top_above_the_reactants_eV": {"covered": {"rev-vdW-DF2": 0.56, "r²SCAN+rVV10": 0.56, "optB88-vdW": 0.59, "RPBE": 0.79, "range": "0.23 eV, 37% of their mean size (0.03 eV without RPBE)"}, "clean": {"rev-vdW-DF2": 0.65, "r²SCAN+rVV10": 0.65, "optB88-vdW": 0.65, "RPBE": 0.82}}, "top_above_the_free_molecule_eV": {"covered": {"rev-vdW-DF2": -0.83, "r²SCAN+rVV10": -1.25, "optB88-vdW": -0.91, "RPBE": 1.31, "range": "2.56 eV, 238% of their mean size (0.42 eV without RPBE)", "signs": "differ, but only by RPBE's"}, "clean": {"rev-vdW-DF2": -0.91, "r²SCAN+rVV10": -1.31, "optB88-vdW": -0.97, "RPBE": 1.19}}, "rise_of_the_top_from_the_clean_face_eV": {"rev-vdW-DF2": 0.08, "r²SCAN+rVV10": 0.06, "optB88-vdW": 0.06, "RPBE": 0.12, "range": "0.06 eV, of values near zero (0.02 eV without RPBE)", "signs": "agree"}, "rates": {"about": "By transition-state theory, at kT/h over the highest in free energy of the top and the two sides, with no tunnelling, diffusion or count of equivalent paths. Where two fragments meet, a constant is per site, and is to be multiplied by both coverages. The adsorbate's atoms vibrate harmonically on a rigid slab, with imaginary modes and those under 50 cm⁻¹ raised to that, which understates the entropy of what is loosely bound. They leave out the layer's own vibrations and the entropy of its arrangements. The products apart have no energy here, so no rise to them is counted.", "°C": [200, 300, 400], "forward": {"rev-vdW-DF2_zero_point_change_to_the_top_eV": -0.16, "rev-vdW-DF2_prefactor_over_the_top_at_300_°C_per_s": "3.1e+12", "log10_rate_constant_per_s": {"rev-vdW-DF2": [8.2, 9.0, 9.5], "r²SCAN+rVV10": [8.2, 9.0, 9.6], "optB88-vdW": [7.9, 8.7, 9.3], "RPBE": [5.7, 6.9, 7.8], "range": [2.5, 2.1, 1.8], "range_without_RPBE": [0.3, 0.3, 0.3]}}, "from_the_gas": {"about": "Of an ideal gas that is trapped at every collision, and then either leaves or takes this step, on 15 sites a nm². It assumes a free way to where the path begins, which may be a ready hole in the layer, so the real chance may be orders of magnitude lower.", "collisions_per_site_and_s_at_10_Pa": [4600.0, 4200.0, 3900.0], "log10_chance_per_collision_if_the_way_in_is_free": {"rev-vdW-DF2": [0.0, 0.0, 0.0], "r²SCAN+rVV10": [0.0, 0.0, 0.0], "optB88-vdW": [0.0, 0.0, 0.0], "RPBE": [-17.9, -15.6, -13.9], "range": [17.9, 15.6, 13.9], "range_without_RPBE": [0.0, 0.0, 0.0]}}}, "in_rev-vdW-DF2": {"apart": {"Rh(EtCp)(cod)*": "C to 1 Rh (×2)", "H*": "H to 3 Rh"}, "along_the_path": {"before": {"eV_against_the_top_on_the_structures_mesh": -0.43, "parting_C35–H36_Å": 1.14, "bonded": "no bond to the slab"}, "top": {"eV_against_the_top_on_the_structures_mesh": 0.0, "parting_C35–H36_Å": 1.56, "bonded": "C to 1 Rh (×2); H to 1 Rh (×2)"}, "after": {"eV_against_the_top_on_the_structures_mesh": -0.58, "parting_C35–H36_Å": 2.62, "bonded": "C to 1 Rh (×2); H to 1 Rh; H to 3 Rh"}}, "at_the_top": {"bonds_to_the_slab_Å": {"C18–Rh(s)": [2.51], "H19–Rh(s)": [1.97], "C35–Rh(s)": [2.31], "H36–Rh(s)": [1.64]}, "own_bonds_Å": {"C2–C6": 1.52, "Rh1–C9": 2.27, "C6–C9": 1.5, "Rh1–C10": 2.28, "C9–C10": 1.45, "Rh1–C12": 2.28, "C10–C12": 1.42, "Rh1–C14": 2.19, "C12–C14": 1.44, "Rh1–C16": 2.24, "C9–C16": 1.43, "C14–C16": 1.44, "Rh1–C18": 2.14, "Rh1–C20": 2.12, "C18–C20": 1.44, "C20–C22": 1.52, "C22–C25": 1.54, "Rh1–C28": 2.13, "C25–C28": 1.52, "Rh1–C30": 2.17, "C28–C30": 1.42, "C30–C32": 1.52, "C18–C35": 1.48, "C32–C35": 1.54}, "bader_charge_e": 0.21, "bader_charges_e": {"Rh1": 0.51, "C2": 0.03, "C6": 0.06, "C9": -0.07, "C10": -0.1, "C12": -0.08, "C14": -0.11, "C16": -0.09, "C18": -0.16, "C20": -0.08, "C22": 0.04, "C25": 0.06, "C28": -0.07, "C30": -0.1, "C32": 0.06, "C35": -0.08}, "work_function_eV": {"the_layer_alone": 5.46, "with_it": 4.22}, "wavenumbers_cm-1": "876i 30 31 41 51 59 76 89 112 126 143 162 192 225 238 246 262 294 306 316 351 355 372 383 406 416 467 489 567 574 577 602 622 665 692 757 766 772 791 803 806 818 851 854 861 883 884 891 903 937 961 971 977 998 1006 1034 1038 1040 1045 1058 1061 1078 1114 1146 1163 1185 1195 1214 1219 1238 1256 1278 1288 1297 1307 1325 1336 1342 1353 1362 1385 1386 1392 1421 1427 1438 1442 1448 1457 1461 1818 2523 2780 2895 2912 2919 2936 2942 2954 2958 2969 2979 2992 3000 3007 3015 3042 3096 3127 3152 3156", "to_the_nearest_spectators_Å": ["H11–H(l) 2.57", "H21–H(l) 2.79", "H5–H(l) 2.83"], "structure_Å": "Rh1 0.00 0.00 4.35; C2 -0.69 3.93 3.88; H3 0.35 3.57 3.90; H4 -0.93 4.33 4.88; H5 -0.75 4.75 3.16; C6 -1.65 2.81 3.48; H7 -2.68 3.20 3.46; H8 -1.45 2.50 2.43; C9 -1.62 1.59 4.35; C10 -2.23 0.33 4.03; H11 -2.74 0.11 3.09; C12 -2.07 -0.57 5.12; H13 -2.43 -1.59 5.17; C14 -1.30 0.12 6.11; H15 -1.00 -0.29 7.08; C16 -1.06 1.47 5.66; H17 -0.54 2.24 6.22; C18 0.64 -0.35 2.33; H19 -0.38 -0.16 1.85; C20 1.33 0.78 2.88; H21 0.94 1.76 2.56; C22 2.80 0.76 3.27; H23 3.25 1.74 3.03; H24 3.35 0.03 2.65; C25 2.98 0.46 4.77; H26 3.96 -0.01 4.97; H27 2.97 1.41 5.32; C28 1.85 -0.39 5.33; H29 1.70 -0.29 6.41; C30 1.40 -1.61 4.74; H31 0.89 -2.33 5.39; C32 1.99 -2.19 3.47; H33 2.00 -3.29 3.51; H34 3.04 -1.87 3.34; C35 1.10 -1.76 2.28; H36 2.33 -2.02 1.35; H37 0.24 -2.44 2.22; Rh(s) 0.03 0.15 -0.05; Rh(s) 1.37 -2.15 0.03; H(l) -3.99 -0.60 0.96; H(l) 1.35 4.00 0.95; H(l) 0.00 6.36 0.95"}}, "notes": ["In RPBE the reactant lies above the free molecule at this structure, so barriers and rates from that state mean little there."], "doubts": ["The barrier to getting through the layer from the gas has no estimate here, and may be what limits this step."], "run_times": ["a search for a fragment's layers with the learned potential PET-MAD (137 atoms): 1,607 s on 16 vCPUs (AMD EPYC).", "anneals by molecular dynamics, and relaxations with a learned potential, and not DFT (116 atoms): 69 s on one shared H100.", "relaxations with a learned potential, and not DFT (116 atoms): 1 s on one shared H100.", "rev-vdW-DF2 relaxation of a slab in our DFT code, 4 runs (116 atoms): 57 to 90 s each on 16 vCPUs (AMD EPYC).", "rev-vdW-DF2 single point on a slab in our DFT code, with a search for lower electronic states, 4 runs (116 to 153 atoms): 74 to 1,614 s each on 16 vCPUs (AMD EPYC, Intel Xeon).", "a search for a fragment's poses with the learned potential PET-MAD (137 atoms): 1,999 s on 16 vCPUs (Intel Xeon).", "a search for a step's saddles with the learned potential PET-MAD, 2 runs (137 to 153 atoms): 2,618 to 3,132 s each on 16 vCPUs (AMD EPYC).", "a search for a fragment's poses among spectators with the learned potential PET-MAD (153 atoms): 858 s on 16 vCPUs (Intel Xeon).", "rev-vdW-DF2 search for a saddle and its ends in our DFT code, with the learned potential PET-MAD choosing the steps (153 atoms): 3,278 s on 16 vCPUs (Intel Xeon).", "r²SCAN+rVV10 single point on a slab in our DFT code, with a search for lower electronic states, 2 runs (116 to 153 atoms): 533 to 559 s each on 16 vCPUs (AMD EPYC).", "optB88-vdW single point on a slab in our DFT code, with a search for lower electronic states, 2 runs (116 to 153 atoms): 119 to 189 s each on 16 vCPUs (AMD EPYC, Intel Xeon).", "RPBE single point on a slab in our DFT code, with a search for lower electronic states, 2 runs (116 to 153 atoms): 121 to 159 s each on 16 vCPUs (AMD EPYC, Intel Xeon).", "rev-vdW-DF2 force constants of an adsorbate by finite differences in our DFT code, 7 runs (153 atoms): 1,053 to 2,806 s each on 16 vCPUs (AMD EPYC, Intel Xeon)."]}